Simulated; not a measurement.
{"material": "amorphous SiO₂/largely crystalline HfO₂ with an oxide layer of 75% Sr and 25% B", "family": "dipole layers between amorphous silica and largely crystalline hafnia", "design": {"dopant": "B", "codopant": "Sr", "share": 75}, "added_cations_1e14_per_cm2": {"B": 1.81, "Sr": 5.44}, "method": "Learned potentials made this structure. NEP89 quenched the two films, and PET-MAD relaxed them, and then, with every mass set to 25 u, melted the middle of the stack at 5000 K, held it at 3200 K for 4.5 ps, cooled it to 1400 K in 9 ps and then to 100 K, and relaxed it. r²SCAN at 500 eV (PAW, Γ point, dipole correction) then relaxed it for up to 12 steps, towards 0.12 eV/Å. Atoms tagged 0 stayed where the potentials put them, and those tagged 2 moved as one body. The undoped stacks' and crystalline oxides' values were calculated beforehand in the DFT code, with the same PAW files. A threshold shift is the vacuum step of a blank, which is the same stack with a layer of HfO₂, less this stack's.", "check_against_measurements": "This method missed its check: for six elements, differences between mean shifts were 0.32 V off, where 0.25 was allowed and predicting no change gives 0.44. That supports a large change's direction, and not its size. The other quantities are unchecked. No measured shift was compared for B. Measured with Sr alone, in other stacks: the most negative of five caps of unknown dose (Kirsch et al., Applied Physics Letters, 2008), whose shifts were 0.25 to 0.6 V in size (Sivasubramani et al., VLSI Symposium 2007).", "limits": "There is no silicon channel, gate metal or fixed charge, and the layer was put at the interface by hand. The potentials have no explicit long-range electrostatics. PET-MAD's energies favour large dipoles more than r²SCAN's do, so it probably exaggerates differences between layers. The slab's free faces can set its gap. The melt's height is fixed by an assumed volume for each oxide, which the added thickness mostly repeats.", "note": "This is one small glass. Its step scatters from glass to glass by 0.6 to 1.2 V, depending on the layer, so only the mean of many is a prediction. A state's shares are as the DFT code divides it among the atoms, and another division would give other shares.", "zero_of_the_shifts": "The blank only adds HfO₂ to HfO₂, which should shift nothing, yet its vacuum step lies 0.26 ± 0.05 V from that of the stack with no layer, for an unknown cause. So the zero of these shifts is unsure by about that much, and those from the blank were mostly more negative than the measured ones.", "threshold_shift_of_all_cells_V": {"mean": -0.932, "standard_error": 0.089, "cells": 127, "mean_from_the_stack_with_no_layer": -0.661}, "r2SCAN": {"vacuum_step_hafnia_less_silica_eV": -1.007, "slab_gap_eV": 4.323, "highest_filled_state_shares": {"O": 0.95, "Si": 0.0, "Hf": 0.02, "B": 0.01, "Sr": 0.02}, "lowest_empty_state_shares": {"O": 0.4, "Si": 0.0, "Hf": 0.59, "B": 0.0, "Sr": 0.0}, "threshold_shift_V": -0.996, "largest_force_left_eV_per_angstrom": 0.09, "dopants": {"B": {"effective_coordination_number": 2.91, "oxygen_bond_angstrom": 1.376, "share_of_its_oxygens_on_Si": 0.0, "share_of_its_oxygens_on_Hf": 0.67}, "Sr": {"effective_coordination_number": 5.68, "oxygen_bond_angstrom": 2.565, "share_of_its_oxygens_on_Si": 0.4, "share_of_its_oxygens_on_Hf": 0.56}}, "Si_O_Si_bridges": 45, "oxygens_on_one_Si": 6, "O_O_bonds": 0}, "structure_from_the_learned_potentials": {"cell_angstrom": [10.5, 10.5, 30.0], "elements": "O O Si O Si Si Si O O O O Si O O O O O O O Si O Si O Si O Si Si O O Si O Si O O O O O Si O O Si O Si Si O O Si O O O O Si Si O O O Si O Si O O O O O O O O Si O Si Si O Hf O O Hf O Hf O O Hf O Hf O O O O O Hf Hf O O Hf O O O O Hf O O Hf O O O O O O O Hf Hf O O O O Hf O Hf O Hf Hf O O Hf Hf Hf O O Hf O O Hf O Hf O O O O Hf O Hf O O O O O B Sr O O Sr O Sr O O Sr O O Sr B O Sr", "tags": "01110001101101101001010101101101101111000100010111111011000110001001110122111111122221211221121121211211112212212122222112221121222221112211212111111111111111111", "positions_angstrom": [[1.367, 3.552, 9.401], [2.118, 4.74, 11.81], [6.938, 4.78, 9.909], [3.482, 6.821, 12.979], [2.68, 0.043, 7.606], [1.785, 3.06, 7.904], [7.221, 2.867, 6.29], [5.225, 8.747, 13.162], [8.757, 8.855, 11.149], [1.906, 1.447, 7.838], [6.683, 10.418, 11.683], [3.698, 8.404, 12.67], [5.672, 4.278, 8.993], [2.667, 4.85, 14.449], [7.095, 4.064, 13.556], [3.459, 10.0, 8.952], [2.945, 2.385, 13.754], [0.466, 3.497, 6.979], [2.461, 7.602, 8.931], [2.101, 3.35, 14.708], [6.526, 1.433, 5.888], [2.303, 5.712, 13.111], [8.234, 2.994, 7.642], [7.962, 10.194, 10.769], [9.153, 5.465, 6.912], [6.502, 3.929, 12.102], [9.974, 1.637, 12.181], [6.089, 9.77, 7.122], [9.047, 0.885, 11.059], [5.862, 10.288, 13.055], [8.081, 5.749, 9.23], [10.308, 8.461, 11.024], [0.247, 2.882, 11.524], [5.876, 3.805, 6.502], [8.924, 7.369, 13.701], [10.203, 6.833, 11.271], [6.311, 5.452, 11.327], [1.67, 3.382, 10.98], [10.291, 7.312, 8.225], [7.688, 7.738, 7.7], [4.943, 3.433, 7.813], [0.504, 3.343, 14.502], [8.811, 6.591, 8.033], [9.366, 3.856, 6.759], [3.839, 0.305, 6.458], [3.687, 8.534, 11.074], [5.399, 0.698, 6.855], [2.864, 2.283, 11.183], [9.511, 4.916, 13.023], [8.786, 3.843, 15.604], [0.54, 9.69, 14.975], [9.968, 6.475, 12.894], [9.371, 3.716, 14.097], [5.242, 8.067, 8.912], [7.393, 3.439, 10.783], [9.024, 2.253, 13.375], [3.756, 8.474, 9.484], [8.5, 3.417, 5.37], [6.584, 8.789, 8.29], [4.582, 0.747, 12.76], [0.973, 6.501, 13.542], [1.533, 9.385, 7.309], [3.312, 3.668, 7.603], [7.314, 9.8, 9.339], [6.777, 0.046, 14.311], [0.505, 9.265, 9.702], [5.182, 1.82, 8.045], [1.122, 9.828, 13.517], [0.658, 0.76, 12.855], [3.878, 2.156, 12.454], [1.046, 8.33, 8.488], [2.726, 9.392, 13.504], [8.408, 9.623, 23.096], [4.91, 0.558, 24.623], [2.964, 1.314, 18.704], [1.434, 0.097, 19.445], [1.462, 9.318, 21.009], [4.927, 5.434, 19.311], [3.196, 6.538, 19.037], [5.028, 6.853, 20.788], [10.139, 2.85, 20.455], [10.155, 5.491, 22.814], [1.404, 4.372, 23.1], [3.158, 0.235, 22.811], [3.156, 5.482, 22.805], [2.301, 2.844, 16.245], [10.158, 0.24, 22.803], [5.199, 1.307, 17.328], [1.433, 5.349, 19.175], [6.658, 6.958, 24.196], [1.406, 0.557, 24.624], [6.418, 4.079, 18.842], [4.796, 10.374, 18.71], [1.403, 2.999, 24.574], [4.874, 4.117, 20.985], [5.051, 6.078, 15.356], [4.903, 3.0, 24.578], [3.954, 2.87, 17.368], [3.156, 2.956, 22.618], [7.268, 7.748, 16.59], [6.689, 2.949, 20.47], [8.405, 5.811, 24.63], [4.802, 9.364, 20.77], [3.151, 3.901, 19.045], [1.181, 6.826, 20.526], [5.056, 1.62, 20.17], [10.156, 8.214, 22.617], [6.657, 8.212, 22.613], [6.7, 8.119, 20.418], [10.158, 6.961, 24.202], [4.907, 5.809, 24.619], [8.439, 6.997, 20.033], [10.158, 2.964, 22.616], [8.19, 1.669, 20.07], [3.158, 6.956, 24.193], [3.157, 8.208, 22.609], [10.158, 1.707, 24.198], [6.659, 0.239, 22.806], [6.658, 1.705, 24.201], [3.227, 2.571, 20.561], [8.438, 9.388, 20.993], [8.408, 0.557, 24.624], [1.407, 9.622, 23.095], [3.157, 1.705, 24.202], [10.047, 8.03, 20.54], [1.505, 1.518, 20.867], [8.406, 8.252, 24.569], [3.192, 7.97, 20.499], [4.906, 8.25, 24.567], [8.409, 2.999, 24.571], [4.906, 4.368, 23.099], [6.658, 5.487, 22.808], [8.407, 4.374, 23.101], [1.359, 4.068, 20.966], [8.508, 0.675, 17.033], [6.755, 9.702, 19.064], [1.409, 8.251, 24.568], [4.908, 9.622, 23.095], [8.443, 4.008, 21.012], [8.607, 0.108, 18.892], [1.409, 5.81, 24.625], [10.395, 1.332, 18.956], [6.652, 2.96, 22.62], [0.722, 6.278, 17.642], [6.198, 6.981, 18.554], [4.856, 4.954, 16.01], [10.365, 2.391, 16.817], [2.964, 9.256, 18.866], [0.633, 8.858, 12.32], [6.897, 2.113, 15.507], [10.247, 9.294, 18.959], [2.942, 7.305, 16.646], [5.089, 8.714, 17.334], [4.28, 5.035, 17.293], [6.626, 6.597, 13.729], [10.309, 4.023, 18.837], [5.036, 3.242, 12.195], [8.695, 9.267, 15.312], [6.19, 7.866, 17.393], [5.017, 3.6, 15.717], [8.557, 5.723, 17.818]]}, "structure_after_r2SCAN": {"cell_angstrom": [10.5, 10.5, 30.0], "elements": "O O Si O Si Si Si O O O O Si O O O O O O O Si O Si O Si O Si Si O O Si O Si O O O O O Si O O Si O Si Si O O Si O O O O Si Si O O O Si O Si O O O O O O O O Si O Si Si O Hf O O Hf O Hf O O Hf O Hf O O O O O Hf Hf O O Hf O O O O Hf O O Hf O O O O O O O Hf Hf O O O O Hf O Hf O Hf Hf O O Hf Hf Hf O O Hf O O Hf O Hf O O O O Hf O Hf O O O O O B Sr O O Sr O Sr O O Sr O O Sr B O Sr", "tags": "01110001101101101001010101101101101111000100010111111011000110001001110122111111122221211221121121211211112212212122222112221121222221112211212111111111111111111", "positions_angstrom": [[1.367, 3.552, 9.401], [2.112, 4.692, 11.794], [6.944, 4.776, 9.9], [3.492, 6.779, 12.888], [2.68, 0.043, 7.606], [1.785, 3.06, 7.904], [7.221, 2.867, 6.29], [5.223, 8.703, 13.166], [8.751, 8.74, 11.064], [1.906, 1.447, 7.838], [6.715, 10.306, 11.706], [3.707, 8.37, 12.653], [5.672, 4.278, 8.993], [2.722, 4.815, 14.402], [7.093, 4.056, 13.525], [3.459, 10.0, 8.952], [2.975, 2.346, 13.7], [0.466, 3.497, 6.979], [2.461, 7.602, 8.931], [2.151, 3.322, 14.659], [6.526, 1.433, 5.888], [2.324, 5.675, 13.081], [8.234, 2.994, 7.642], [7.98, 10.117, 10.775], [9.153, 5.465, 6.912], [6.504, 3.912, 12.076], [9.997, 1.586, 12.212], [6.089, 9.77, 7.122], [9.078, 0.782, 11.124], [5.86, 10.238, 13.057], [8.081, 5.749, 9.23], [10.328, 8.438, 11.011], [0.263, 2.801, 11.499], [5.876, 3.805, 6.502], [8.967, 7.373, 13.638], [10.298, 6.809, 11.252], [6.306, 5.438, 11.308], [1.676, 3.336, 10.967], [10.291, 7.312, 8.225], [7.688, 7.738, 7.7], [4.943, 3.433, 7.813], [0.555, 3.343, 14.437], [8.811, 6.591, 8.033], [9.366, 3.856, 6.759], [3.839, 0.305, 6.458], [3.69, 8.562, 11.066], [5.399, 0.698, 6.855], [2.874, 2.237, 11.137], [9.533, 4.906, 12.984], [8.84, 3.857, 15.567], [0.591, 9.62, 15.02], [10.015, 6.459, 12.868], [9.433, 3.713, 14.068], [5.242, 8.067, 8.912], [7.414, 3.436, 10.761], [9.04, 2.249, 13.374], [3.756, 8.474, 9.484], [8.5, 3.417, 5.37], [6.584, 8.789, 8.29], [4.594, 0.694, 12.7], [1.008, 6.472, 13.538], [1.533, 9.385, 7.309], [3.312, 3.668, 7.603], [7.314, 9.8, 9.339], [6.768, 0.021, 14.311], [0.505, 9.265, 9.702], [5.182, 1.82, 8.045], [1.135, 9.792, 13.553], [0.672, 0.751, 12.952], [3.901, 2.109, 12.397], [1.046, 8.33, 8.488], [2.726, 9.331, 13.499], [8.464, 9.566, 22.998], [4.966, 0.501, 24.526], [3.016, 1.285, 18.604], [1.488, 0.061, 19.35], [1.514, 9.266, 20.904], [4.988, 5.406, 19.224], [3.254, 6.5, 18.971], [5.096, 6.817, 20.704], [10.178, 2.816, 20.367], [10.211, 5.434, 22.717], [1.459, 4.315, 23.002], [3.214, 0.178, 22.714], [3.212, 5.425, 22.708], [2.336, 2.808, 16.188], [10.214, 0.183, 22.706], [5.259, 1.284, 17.238], [1.5, 5.298, 19.072], [6.713, 6.901, 24.099], [1.461, 0.5, 24.527], [6.49, 4.056, 18.741], [4.853, 10.34, 18.604], [1.459, 2.942, 24.477], [4.926, 4.076, 20.887], [5.07, 6.056, 15.276], [4.958, 2.943, 24.481], [4.006, 2.837, 17.293], [3.211, 2.899, 22.52], [7.305, 7.678, 16.469], [6.736, 2.914, 20.378], [8.46, 5.754, 24.533], [4.855, 9.326, 20.664], [3.202, 3.865, 18.955], [1.2, 6.776, 20.4], [5.109, 1.589, 20.061], [10.212, 8.156, 22.52], [6.712, 8.155, 22.516], [6.754, 8.086, 20.317], [10.213, 6.904, 24.105], [4.963, 5.752, 24.522], [8.487, 6.973, 19.901], [10.214, 2.907, 22.519], [8.228, 1.637, 19.975], [3.213, 6.898, 24.095], [3.213, 8.151, 22.512], [10.214, 1.65, 24.1], [6.714, 0.182, 22.709], [6.714, 1.648, 24.104], [3.271, 2.529, 20.469], [8.491, 9.346, 20.893], [8.464, 0.5, 24.526], [1.462, 9.565, 22.998], [3.213, 1.648, 24.105], [10.093, 7.996, 20.437], [1.57, 1.456, 20.784], [8.462, 8.195, 24.472], [3.247, 7.939, 20.406], [4.962, 8.193, 24.47], [8.465, 2.942, 24.474], [4.962, 4.31, 23.002], [6.714, 5.43, 22.71], [8.463, 4.317, 23.004], [1.424, 4.009, 20.864], [8.554, 0.668, 16.956], [6.81, 9.675, 18.968], [1.465, 8.194, 24.471], [4.964, 9.564, 22.998], [8.494, 3.968, 20.914], [8.66, 0.08, 18.806], [1.465, 5.753, 24.528], [10.438, 1.302, 18.892], [6.708, 2.903, 22.523], [0.849, 6.18, 17.499], [6.228, 6.968, 18.451], [4.885, 4.932, 15.93], [10.414, 2.378, 16.767], [3.019, 9.214, 18.762], [0.585, 8.893, 12.325], [6.941, 2.118, 15.44], [10.298, 9.262, 18.852], [2.976, 7.317, 16.6], [5.159, 8.701, 17.211], [4.335, 5.007, 17.221], [6.679, 6.576, 13.692], [10.349, 3.987, 18.753], [5.054, 3.193, 12.131], [8.709, 9.256, 15.28], [6.236, 7.831, 17.282], [5.036, 3.577, 15.631], [8.582, 5.658, 17.715]]}, "run_times": ["melt and quench of 2 cells with the learned potential PET-MAD, 64 runs (161 atoms): 2,542 to 6,473 s each on 4 vCPUs (AMD EPYC, Intel Xeon).", "r²SCAN relaxation, 127 runs (161 atoms): 115 to 875 s each on 16 vCPUs (AMD EPYC, Intel Xeon).", "HSE06 single point, 4 runs (161 atoms): 391 to 465 s each on 16 vCPUs (AMD EPYC)."]}